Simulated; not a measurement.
{"formula": "Cs2U3TaO12", "space_group": "C2/m", "property": "magnetic ground state among collinear orders", "method": {"name": "r²SCAN+U (U = 1 eV on uranium)", "program": "dft", "known_error": "On oxides and halides of Ce and uranium we have tested it on only two measured magnets, which are too few to give its error."}, "notes": ["The moments are spins alone, and a site's is that within a sphere whose radius is about 0.4 of its atom's shortest bond.", "A label such as U1 counts that element's sites, in the structure's order.", "The values with spin–orbit coupling rest on a further run, with no atom moved and the spins started along c. All the others leave it out. A small change in an actinide's spin doesn't show that the coupling matters little.", "The moments on uranium are the spins alone, without the orbital moment, which opposes the spin and is usually as large or larger. The real moments on uranium, and their order, may be quite different, or they may vanish.", "In our tests on UO₂, CeO₂ and CeF₃, the gap in r²SCAN+U was about 1 to 3 eV too narrow (against the measured gaps in Chen and Kaltsoyannis, J. Phys. Chem. C 126, 11426, 2022; Lukens et al., Chemical Science, 2023; and Itoh et al., Journal of Luminescence, 2009).", "With spin–orbit coupling a gap in r²SCAN+U is usually too narrow, so it needn't be nearer the real one than the gap without.", "With a U, an order of the f orbitals can distort a crystal far more than it really does."], "caution": "Some of these results are doubtful; see the notes after them.", "values": {"magnetic_order": "antiferromagnetic", "kind_of_order_is_decided_in_this_method": false, "net_moment_μB_per_formula_unit": 0.0, "site_moments_μB": {"U1": [0.88, -0.88]}, "with_spin_orbit": {"sizes_of_spin_moments_μB": {"U": {"from": 0.0, "to": 0.81}}}, "without_it_on_the_same_k_points": {"sizes_of_spin_moments_μB": {"U": {"from": 0.01, "to": 0.88}}}, "list_of_orders": [{"order": "the ground state's order (spins opposed in all of the U1–U1 pairs at 7.64 Å and all at 7.70 Å)", "energy_meV_per_magnetic_atom": -0.3}, {"order": "spins opposed in all of the U1–U1 pairs at 7.64 Å and half at 7.70 Å", "energy_meV_per_magnetic_atom": -0.3}, {"order": "spins opposed in all of the U1–U1 pairs at 7.64 Å and none at 7.70 Å", "energy_meV_per_magnetic_atom": -0.2}, {"order": "parallel spins", "energy_meV_per_magnetic_atom": 0}]}, "structure": {"cell": {"a": 13.197, "b": 7.923, "c": 7.645, "beta": 123.48}, "sites": [["Cs", "4i", 0.3711, 0, 0.1286], ["U", "2a", 0, 0, 0], ["U", "4f", 0.25, 0.25, 0.5], ["Ta", "2c", 0, 0, 0.5], ["O", "4i", 0.0615, 0, 0.8019], ["O", "4i", 0.3177, 0, 0.5566], ["O", "8j", 0.1195, 0.1788, 0.5563], ["O", "8j", 0.1326, 0.1971, 0.1878]], "relaxed_in": "r²SCAN+U (U = 1 eV on uranium)", "starting_structure": "a calculated one from the Alexandria database"}, "ground_state": {"method": "r²SCAN+U", "program": "dft", "energy_above_hull_meV_per_atom": 5}, "notes_on_the_results": {"notes": ["By their coarse meshes of k-points, the list's energies can be several meV off.", "The crystal's relaxation began in space group R-3m with 18 atoms in the primitive cell, and didn't keep that symmetry.", "The magnetic order is undecided, since the lowest states are too close to rank with confidence. One of them has a net moment of 1.0 μB per formula unit, and the values are for another. Spins are opposed in all of the U1–U1 pairs at 7.64 Å and in all at 7.70 Å. With its spins parallel, the net moment is 1.00 μB per formula unit, which counts the spin outside the spheres too. The spins lie 7.6 Å or more apart and hardly couple, so they would be paramagnetic at all but the lowest temperatures.", "This is the lowest state found from seven collinear starts. The list's distances and energies, per magnetic atom, are from rougher runs with fewer k-points, on the structure relaxed from parallel spins. With the full k-points, and relaxed only where that promised a gain, this state lies 0.4 meV per magnetic atom below parallel spins. Relaxing this order promised next to no gain, so its structure is the one to which the parallel start relaxed. The list leaves out further states, from 0.0 up. The atoms that count as magnetic here are 1/3 of the U.", "The electrons with a U may settle in several states, and this is the lowest that a search found in this cell. The orbitals with a U have less symmetry than the starting structure, and the atoms were free to follow. A run that starts from free atoms' orbitals, with high parallel spins, ends instead in a metal with moments of 0.3 μB. That lies 8 meV per atom above the lowest state that a search of the orbitals finds, with both on a starting guess that a learned potential had relaxed and DFT hadn't.", "The ground state's band edges weren't searched for again with spin–orbit coupling, so its gap with that may be too wide."]}}